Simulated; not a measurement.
{"formula": "TeSe", "space_group": "P1", "property": "band gap's change with temperature", "method": {"name": "the non-adiabatic theory of Allen, Heine and Cardona, with r²SCAN's electrons and harmonic phonons from displaced atoms in a supercell", "program": "VASP 6.6.1, with our DFT code for the Born charges and the electronic permittivity; UPET 0.3.1 for the learned potentials; phonopy 4.13.0 to test the phonons; and our own scripts for the force constants, the longest polar waves and Fröhlich's estimate", "known_error": "In our tests on tetrahedral group IV, III–V and II–VI semiconductors, 12 slopes near 300 K were typically 12% off measurement, mostly too gentle, and 15 zero-point shifts 40% off (most against the values in Miglio et al., arXiv:2011.12765), mostly too large in size, but other crystals may err far more: in LiH the method missed nearly all of the gap's measured fall from 0 to 300 K."}, "notes": ["Each shift, and each change of the cell, is from the static crystal, whose atoms are at rest. A band edge's shift is positive upward in energy. The edges' wave vectors are the ground state's, and a real or warm crystal may order its valleys otherwise. Excitons, spin–orbit coupling and the phonons' anharmonicity are left out.", "Any expansion would have been doubtful here, as the learned potential that gives it has no dispersion, which layers, chains and molecules need.", "The phonons were calculated in one supercell, of 54 atoms and with one wave vector for its electrons, and interpolated to a mesh of 24×24×8, with a correction for longer polar waves.", "With Te, spin–orbit coupling can change an edge and its shift.", "The vibrations are calculated without rVV10, in the cell that was relaxed with it.", "Fröhlich's binding, αħω, is what the field of the polar phonons alone would give a carrier at its band edge, and is only for comparison. Its mass is the square of the mean of √m over directions and over the edge's bands, a polar phonon's energy from the edge.", "A band edge's k is in the reciprocal vectors of the cell that is given.", "The remaining notes are on the crystal's structure and ground state.", "Without spin–orbit coupling, a narrow gap in r²SCAN+rVV10 of a compound of Sb, Te, Hg or Tl can be too wide as well as too narrow.", "With spin–orbit coupling a gap in r²SCAN+rVV10 is usually too narrow, so it needn't be nearer the real one than the gap without."], "caution": "Some of these results are doubtful; see the notes after them.", "values": {"slope_at_300_K_meV_per_K": null, "zero_point_shift_meV": null, "shift_at_300_K_meV": null, "change_from_0_to_300_K_meV": null, "band_gap_at_300_K_in_r²SCAN+rVV10_eV": null, "by_vibrations_at_a_fixed_lattice": {"slope_at_300_K_meV_per_K": -0.32, "zero_point_shift_meV": -33, "shift_at_300_K_meV": -108}, "valence_edge_at_a_fixed_lattice": {"at": "a point near k = (0.24, −0.35, 0.1)", "slope_at_300_K_meV_per_K": 0.05, "zero_point_shift_meV": 10, "shift_at_300_K_meV": 20}, "conduction_edge_at_a_fixed_lattice": {"at": "a point near k = (0.32, −0.33, 0)", "slope_at_300_K_meV_per_K": -0.27, "zero_point_shift_meV": -23, "shift_at_300_K_meV": -87}, "frohlich_coupling": {"hole": 0.27, "electron": 0.15}, "frohlich_binding_meV": {"hole": 4, "electron": 2}, "frohlich_mass_m_e": {"hole": 0.39, "electron": 0.13}, "mean_electronic_permittivity": 18.4, "mean_static_permittivity": 24.1, "mean_polar_phonon_meV": 14, "mean_phonon_meV": 13, "rms_displacement_along_one_axis_pm": {"Se": {"0 K": 5.0, "300 K": 13.7}, "Te": {"0 K": 4.4, "300 K": 12.9}}}, "structure": {"cell": {"a": 4.314, "b": 4.361, "c": 10.986, "alpha": 89.07, "beta": 89.46, "gamma": 61.12}, "sites": [["Te", "1a", 0, 0, 0], ["Te", "1a", 0.0043, 0.9924, 0.5149], ["Te", "1a", 0.7362, 0.7229, 0.336], ["Se", "1a", 0.5047, 0.2229, 0.1666], ["Se", "1a", 0.504, 0.23, 0.6816], ["Se", "1a", 0.7339, 0.7725, 0.8357]], "relaxed_in": "r²SCAN+rVV10", "starting_structure": "a calculated one from the Materials Project"}, "ground_state": {"method": "r²SCAN+rVV10", "program": "our DFT code", "energy_above_hull_meV_per_atom": 2, "band_gap_eV": 0.65, "band_gap_with_spin_orbit_eV": 0.51, "magnetic_order": "none"}, "notes_on_the_results": {"notes": ["The thermal expansion is left out, since in the learned potential PET-OMAD, which relaxes the structure in place of DFT, some modes change so steeply with strain that the approximation fails by 300 K, as it does near a soft mode or in a very anharmonic crystal.", "Taken at face value it gives a mean linear coefficient of −4.7 × 10⁻⁶/K.", "Without the expansion there are no totals, and the values at a fixed lattice aren't those of a real crystal.", "Halving that mesh moves the shifts at 0 and 300 K by 7 and 7 meV, and the slope by 0.00 meV/K.", "Another valley lies close to the valence edge, and may shift differently.", "The valence edge's shift was taken 0.06 Å⁻¹ from it, at the nearest point that the sums' meshes hold, which makes it less sure.", "The conduction edge's shift was taken 0.01 Å⁻¹ from it, at the nearest point that the sums' meshes hold, which makes it less sure.", "In VASP's runs for the vibrations, the gap between the wave vectors of the ground state's edges is 0.64 eV before any shift.", "The modes that slide, turn and bend the chains are therefore rough, and so is the slope, which they feed."]}, "run_times": {"this_property": ["Our DFT code, r²SCAN single point (6 atoms, 252 k-points): 26 s on 4 vCPUs (Intel Xeon 6975P-C).", "Our DFT code, r²SCAN DFPT permittivity and Born charges with their ground state (6 atoms, 252 k-points, further k-points of its own for the field's response): 2.3 min on 16 vCPUs (AMD EPYC).", "The learned potential PET-OMAD, relaxation, and quasi-harmonic phonons in supercells (6-atom unit cell): 56 s on 4 vCPUs (Intel Xeon).", "Our DFT code, r²SCAN+rVV10 single point with band energies, 4 runs (6 atoms, 140 k-points): from 17 s to 20 s (both of those: bands at 1 k-point) on 4 vCPUs (AMD EPYC), summing to 73 s.", "Our DFT code, r²SCAN+rVV10 single point with band energies, 2 runs (6 atoms, 140 k-points): 11 s (bands at 60 k-points) and 11 s (bands at 75 k-points) on 16 vCPUs (AMD EPYC)."]}}